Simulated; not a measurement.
{"series": "dissociative adsorption, as the crystal changes (reaction: SnCl₄(g) → SnCl₃* + Cl*; face: (001)-2×1; cover of the other sites: H; site: the two atoms of one dimer)", "what_changes": "the crystal", "about": "These values are gathered from the members' own records, and the series may have further members that aren't given here. A pair of members is compared in the methods that have both. The methods disagree on it if two put it in opposite orders, each by more than any stated margin, and it's otherwise too close to tell if one is within that margin. Signs are counted likewise. A percentage is null where the mean size is within the margin. Agreement between methods doesn't show that they're right.", "quantities": [{"quantity": "the largest rise on the whole way from the reactants to the products, any desorption included, in eV", "methods_and_checks": ["Plane-wave PAW DFT on slabs in the DFT code, with no zero-point terms. A learned potential proposed the structures, r²SCAN+rVV10 converged them, and any other method is a single point on those. This sort of step missed our check against measurements. Against 3 measured activation energies of hydrides' and HCl's sticking on Si(001) and Ge(001), with zero-point terms added and the lowest of our mechanisms for each, r²SCAN+rVV10 was off by 0.33 eV on average (98% of their mean size), and too low in each. On the same structures the error was 0.26 eV (77%) in HSE06-D3(BJ), 0.21 eV (62%) in rev-vdW-DF2, 0.19 eV (57%) in RPBE. An apparent activation energy of sticking is only a rough measure of the saddle's energy from the gas. RPBE has no dispersion term, so can put a state that dispersion binds, as it does a large adsorbed molecule, far too high. The methods' agreement is therefore also counted without it. A value “on a cluster” is a hybrid's on the slab, corrected to the named method on a cluster that is cut from it, and so isn't independent of that hybrid's."], "members": [{"member": "Ge, at the two atoms of one dimer (bare Ge and bare Ge)", "note": "No saddle was found.", "r²SCAN+rVV10": 0.0}, {"member": "Si, at the two atoms of one dimer (bare Si and bare Si)", "note": "No saddle was found.", "r²SCAN+rVV10": 0.0}]}, {"quantity": "the reaction energy, in eV", "methods_and_checks": ["Plane-wave PAW DFT on slabs in the DFT code, with no zero-point terms. A learned potential proposed the structures, r²SCAN+rVV10 converged them, and any other method is a single point on those. This sort of step missed our check against measurements. Against 3 measured activation energies of hydrides' and HCl's sticking on Si(001) and Ge(001), with zero-point terms added and the lowest of our mechanisms for each, r²SCAN+rVV10 was off by 0.33 eV on average (98% of their mean size), and too low in each. On the same structures the error was 0.26 eV (77%) in HSE06-D3(BJ), 0.21 eV (62%) in rev-vdW-DF2, 0.19 eV (57%) in RPBE. An apparent activation energy of sticking is only a rough measure of the saddle's energy from the gas. RPBE has no dispersion term, so can put a state that dispersion binds, as it does a large adsorbed molecule, far too high. The methods' agreement is therefore also counted without it. A value “on a cluster” is a hybrid's on the slab, corrected to the named method on a cluster that is cut from it, and so isn't independent of that hybrid's."], "members": [{"member": "Ge, at the two atoms of one dimer (bare Ge and bare Ge)", "r²SCAN+rVV10": -2.64, "HSE06-D3(BJ)": -2.91, "rev-vdW-DF2": -2.33, "RPBE": -1.41, "ωB97M-V on a cluster": -2.81}, {"member": "Si, at the two atoms of one dimer (bare Si and bare Si)", "r²SCAN+rVV10": -3.36, "HSE06-D3(BJ)": -3.63, "rev-vdW-DF2": -3.2, "RPBE": -2.22, "ωB97M-V on a cluster": -3.55}], "agreement": {"margin": 0.03, "all methods but RPBE and ωB97M-V on a cluster": {"on_each_member's_sign": {"agree": 2, "disagree": 0}, "on_each_pair's_order": {"agree": 1, "disagree": 0}}, "all methods": {"on_each_member's_sign": {"agree": 2, "disagree": 0}, "on_each_pair's_order": {"agree": 1, "disagree": 0}}, "HSE06-D3(BJ) against r²SCAN+rVV10": {"on_each_member's_sign": {"agree": 2, "disagree": 0}, "on_each_pair's_order": {"agree": 1, "disagree": 0}, "mean_difference": -0.27, "mean_absolute_difference_as_percent_of_the_mean_size": 9.0, "mean_absolute_difference_in_changes_between_members_as_percent_of_their_mean_size": 0.0}, "rev-vdW-DF2 against r²SCAN+rVV10": {"on_each_member's_sign": {"agree": 2, "disagree": 0}, "on_each_pair's_order": {"agree": 1, "disagree": 0}, "mean_difference": 0.235, "mean_absolute_difference_as_percent_of_the_mean_size": 7.8, "mean_absolute_difference_in_changes_between_members_as_percent_of_their_mean_size": 20.8}, "RPBE against r²SCAN+rVV10": {"on_each_member's_sign": {"agree": 2, "disagree": 0}, "on_each_pair's_order": {"agree": 1, "disagree": 0}, "mean_difference": 1.19, "mean_absolute_difference_as_percent_of_the_mean_size": 39.5, "mean_absolute_difference_in_changes_between_members_as_percent_of_their_mean_size": 12.5}, "ωB97M-V on a cluster against r²SCAN+rVV10": {"on_each_member's_sign": {"agree": 2, "disagree": 0}, "on_each_pair's_order": {"agree": 1, "disagree": 0}, "mean_difference": -0.18, "mean_absolute_difference_as_percent_of_the_mean_size": 6.0, "mean_absolute_difference_in_changes_between_members_as_percent_of_their_mean_size": 2.8}}}]}